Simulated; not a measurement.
{"formula": "CuGaS2", "space_group": "I-42d", "property": "core-level binding energy in X-ray photoemission", "of": {"line": "Ga 2p3/2"}, "method": {"name": "HSE06 without the valence electrons' spin–orbit coupling, with a core electron taken out of one atom in a supercell of 64 atoms, and the valence electrons relaxed (ΔSCF)", "program": "dft", "known_error": "In our tests without moments, this calculation in HSE06 put 15 measured lines of elements past Ti too low by 0.4 to 2.8 eV, so only differences between one element's crystals should be set against measurements."}, "notes": ["The hole leaves the supercell charged. The DFT code adds 0.26 eV for its periodic images, with the electrons' permittivity of 7.4 that it gives in r²SCAN.", "Counted from the valence band's top, an energy tells as much of that top as of the atom's charge, and a spectrum that is counted from the Fermi level would lie higher.", "The energies are the calculation's own, with no measured line to set their scale. In the supercell, the DFT code's search for a lower state of the electrons was off. Satellites, vibrations and surfaces are left out.", "The remaining notes are on the crystal's structure and ground state.", "r²SCAN puts Cu's and Ag's filled d levels too high, so such a compound's gap is typically 0.6 to 1.1 eV too narrow, and can close."], "structure": {"cell": {"a": 5.319, "c": 10.511}, "sites": [["Cu", "4a", 0, 0, 0], ["Ga", "4b", 0, 0, 0.5], ["S", "8d", 0.25, 0.25, 0.125]], "relaxed_in": "r²SCAN", "starting_structure": "a measured one from the Crystallography Open Database"}, "values": {"binding_energy_from_the_valence_band_top_eV": 1114.26, "counted_from": "the valence band's top"}, "ground_state": {"method": "r²SCAN", "program": "dft", "energy_above_hull_meV_per_atom": 0, "magnetic_order": "none"}, "notes_on_the_results": {"notes": ["The same calculation in plain r²SCAN gives 1120.23 eV. Part of that difference is the core's own, and alike in all of the element's crystals."]}, "run_times": {"this_property": ["HSE06 single point (8 atoms, 72 k-points): 18 s on 16 vCPUs (AMD EPYC).", "r²SCAN DFPT permittivity and Born charges with their ground state (8 atoms, 147 k-points, 147-point k-mesh for the density and further k-points of its own for the field's response): 20 s on 16 vCPUs (AMD EPYC).", "pydefect, image-charge correction: 1 s on 4 vCPUs (AMD EPYC).", "HSE06 ΔSCF core-level binding energy from a ground state and a spin-polarised core-hole run (64 atoms, 9 k-points): 30 min on 32 vCPUs (AMD EPYC).", "r²SCAN single point (8 atoms, 72 k-points): 8 s on 4 vCPUs (AMD EPYC).", "r²SCAN ΔSCF core-level binding energy from a ground state and a spin-polarised core-hole run (64 atoms, 9 k-points): 55 s on 16 vCPUs (AMD EPYC).", "Together these used 16 vCPU-hours."]}}